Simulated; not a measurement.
{"material": "amorphous Ga₂O₃ on GaP", "family": "amorphous insulators on silicon, germanium and other cubic channels", "design": {"channel": "GaP", "host": "Ga", "guest": null, "share": 0.1, "nitrogen": 0}, "what": "one periodic stack of amorphous Ga₂O₃ and GaP(001), with two interfaces", "formula": "Ga106O99P40", "method": "A stack is periodic, with two abrupt interfaces on GaP(001), and has no native oxide, interlayer, hydrogen or fixed charge. Both of the channel's faces end in Ga. The insulator has just enough extra anions to take the electrons of the faces' cut bonds. The insulator was melted and quenched between the faces by the learned potential PET-MAD, with every mass set to 25 u, under restraints that keep the channel whole, its back bonds free of anions, the anions apart and the film unpolarised. Then r²SCAN relaxed it for up to about eight steps at one k-point, with the channel's inner planes held, and lined up the two sides by the potentials at their atoms. The insulator's edges are medians over 6 cells of the glass alone, which PET-MAD quenched and r²SCAN relaxed. They are from PBE0 with 1/ε∞ of exact exchange, in one snapshot of PET-MAD's zero-point and 300 K vibrations. The channel's edges are HSE06's at r²SCAN's lattice, with the valence edge raised as spin–orbit coupling raises r²SCAN's. The code is our DFT code, but for the channel's lattice and spin–orbit shift and the glass's ε∞, which are VASP's.", "check_against_measurements": {"summary": "This method failed its check, against internal photoemission from one group on 12 channels and photoemission from seven groups on silicon. Between channels, a change in the insulator's conduction edge over the channel's valence edge was 0.68 eV off (root mean square), where 0.5 was allowed and predicting no change gives 0.70. A change of insulator was 0.69 eV off for electrons, against 0.64, and 0.87 for holes, against 0.92. Without silica, both were about twice as far off as predicting no change. Against internal photoemission, the conduction edges of insulators other than silica lay 0.5 eV too low on silicon, on average, and 0.5 eV too high on germanium. Barriers for holes were 0.7 eV too high on average, and Al₂O₃'s and HfO₂'s on silicon 0.9 to 2.3 eV too high. Nine of the alloy channels weren't compared, SiGe among them. The channel's gap, which the barrier for electrons subtracts, is unchecked, as are the density, the permittivity and the bonds.", "properties": {}}, "caveats": ["The potential feels no long-range field, and it sets where the ions near the interface end up, and so the interface's dipole. Melting eight pairs again in r²SCAN moved their mean barriers by up to 0.7 eV, and the standard errors leave that out.", "A stack has a gap if r²SCAN gives it over 0.3 eV at its one k-point. The others are averaged in, and the mean is unsound if they are the majority.", "By our own rule, a cell is partly crystallised if its cations' strongest Bragg peak is over half a perfect crystal's. Glassy ones have 0.15 to 0.4 of it, and some lie between.", "The hybrid's gaps of these glasses can miss those of real films by about 2 eV either way. Silica's is 9.9 eV against a measured 8.9 (Afanas'ev and Stesmans, 2000)."], "this_stack": {"electron_barrier_ev": -0.555, "hole_barrier_ev": 3.004, "r2scan_gap_at_one_k_point_ev": 1.345}, "mean_of_all_stacks": {"electron_barrier_ev": -0.652, "hole_barrier_ev": 3.101, "percent_with_a_gap": 100.0}, "partly_crystallised": false, "strongest_bragg_peak_of_the_cations": 0.21, "mean_atom_of_the_channel_faces": {"bonds_to_insulator_anions": 2.125, "bonds_to_insulator_cations": 0.125, "bonds_along_the_face": 0.0, "share_with_under_four_bonds": 0.062}, "largest_force_left_ev_angstrom": 0.054, "quench_ps": 15.0, "structure_from_learned_potential": {"lattice_angstrom": [[10.9, 0.0, 0.0], [0.0, 10.9, 0.0], [0.0, 0.0, 31.858]], "sites_fractional": [["Ga", 0.0106, 0.0191, 0.4376], ["Ga", 0.2286, 0.2421, 0.4242], ["Ga", 0.0118, 0.5129, 0.4218], ["Ga", 0.2301, 0.753, 0.4309], ["Ga", 0.4838, 0.0372, 0.4388], ["Ga", 0.7232, 0.2174, 0.4156], ["Ga", 0.4535, 0.4621, 0.4365], ["Ga", 0.7245, 0.7262, 0.4216], ["P", 0.1244, 0.3787, 0.3811], ["P", 0.3663, 0.1219, 0.3845], ["P", 0.118, 0.8832, 0.3864], ["P", 0.3705, 0.6233, 0.3928], ["P", 0.6106, 0.377, 0.3886], ["P", 0.8776, 0.1138, 0.3825], ["P", 0.609, 0.8748, 0.3858], ["P", 0.8747, 0.6277, 0.3821], ["Ga", 0.9972, 0.2493, 0.3414], ["Ga", 0.2471, 0.9948, 0.342], ["Ga", 0.0006, 0.7556, 0.3419], ["Ga", 0.2538, 0.5042, 0.3427], ["Ga", 0.4949, 0.247, 0.3424], ["Ga", 0.7419, 0.9873, 0.3422], ["Ga", 0.4968, 0.7471, 0.3437], ["Ga", 0.7475, 0.4979, 0.3425], ["P", 0.125, 0.125, 0.2994], ["P", 0.375, 0.375, 0.2994], ["P", 0.125, 0.625, 0.2994], ["P", 0.375, 0.875, 0.2994], ["P", 0.625, 0.125, 0.2994], ["P", 0.875, 0.375, 0.2994], ["P", 0.625, 0.625, 0.2994], ["P", 0.875, 0.875, 0.2994], ["Ga", 0.0, 0.0, 0.2566], ["Ga", 0.25, 0.25, 0.2566], ["Ga", 0.0, 0.5, 0.2566], ["Ga", 0.25, 0.75, 0.2566], ["Ga", 0.5, 0.0, 0.2566], ["Ga", 0.75, 0.25, 0.2566], ["Ga", 0.5, 0.5, 0.2566], ["Ga", 0.75, 0.75, 0.2566], ["P", 0.125, 0.375, 0.2138], ["P", 0.375, 0.125, 0.2138], ["P", 0.125, 0.875, 0.2138], ["P", 0.375, 0.625, 0.2138], ["P", 0.625, 0.375, 0.2138], ["P", 0.875, 0.125, 0.2138], ["P", 0.625, 0.875, 0.2138], ["P", 0.875, 0.625, 0.2138], ["Ga", 0.0, 0.25, 0.1711], ["Ga", 0.25, 0.0, 0.1711], ["Ga", 0.0, 0.75, 0.1711], ["Ga", 0.25, 0.5, 0.1711], ["Ga", 0.5, 0.25, 0.1711], ["Ga", 0.75, 0.0, 0.1711], ["Ga", 0.5, 0.75, 0.1711], ["Ga", 0.75, 0.5, 0.1711], ["P", 0.125, 0.125, 0.1283], ["P", 0.375, 0.375, 0.1283], ["P", 0.125, 0.625, 0.1283], ["P", 0.375, 0.875, 0.1283], ["P", 0.625, 0.125, 0.1283], ["P", 0.875, 0.375, 0.1283], ["P", 0.625, 0.625, 0.1283], ["P", 0.875, 0.875, 0.1283], ["Ga", 0.0009, 0.9985, 0.0853], ["Ga", 0.2536, 0.2472, 0.0862], ["Ga", 0.9947, 0.5045, 0.0867], ["Ga", 0.2577, 0.7484, 0.0833], ["Ga", 0.5027, 0.9975, 0.0818], ["Ga", 0.7485, 0.2539, 0.0848], ["Ga", 0.5073, 0.4943, 0.0841], ["Ga", 0.7543, 0.7499, 0.0832], ["P", 0.1172, 0.3717, 0.0489], ["P", 0.3765, 0.134, 0.0388], ["P", 0.132, 0.8838, 0.0418], ["P", 0.3834, 0.6153, 0.0399], ["P", 0.6463, 0.3897, 0.0402], ["P", 0.8807, 0.1305, 0.043], ["P", 0.6381, 0.8743, 0.038], ["P", 0.8844, 0.6271, 0.0389], ["Ga", 0.9935, 0.2679, 0.0001], ["Ga", 0.2246, 0.0367, 0.9972], ["Ga", 0.0344, 0.7339, 0.0002], ["Ga", 0.2274, 0.4939, 0.0055], ["Ga", 0.5301, 0.2506, 0.0028], ["Ga", 0.7543, 0.0279, 0.9962], ["Ga", 0.5357, 0.7202, 0.9985], ["Ga", 0.7898, 0.5214, 0.9809], ["O", 0.1039, 0.5392, 0.8857], ["Ga", 0.5324, 0.2411, 0.6972], ["Ga", 0.1722, 0.3523, 0.6732], ["O", 0.0022, 0.3898, 0.6826], ["Ga", 0.3671, 0.848, 0.9119], ["O", 0.6321, 0.7831, 0.714], ["O", 0.7061, 0.5196, 0.5475], ["Ga", 0.2256, 0.5711, 0.9247], ["O", 0.3915, 0.1187, 0.4853], ["Ga", 0.7399, 0.7077, 0.5104], ["O", 0.2142, 0.7548, 0.9019], ["O", 0.9045, 0.3807, 0.9669], ["O", 0.8489, 0.2995, 0.5873], ["Ga", 0.6563, 0.1737, 0.9269], ["Ga", 0.9635, 0.441, 0.9068], ["O", 0.6417, 0.1205, 0.6793], ["Ga", 0.3105, 0.093, 0.6655], ["O", 0.8071, 0.7677, 0.7694], ["O", 0.5274, 0.3269, 0.7451], ["Ga", 0.3673, 0.0951, 0.7668], ["O", 0.4227, 0.1469, 0.624], ["O", 0.9598, 0.1659, 0.7367], ["Ga", 0.9791, 0.5479, 0.6629], ["Ga", 0.7089, 0.2591, 0.5576], ["O", 0.5239, 0.3036, 0.8661], ["Ga", 0.9773, 0.9355, 0.8457], ["O", 0.4844, 0.7857, 0.9483], ["Ga", 0.925, 0.1599, 0.6104], ["Ga", 0.7925, 0.4763, 0.4886], ["O", 0.3714, 0.9277, 0.7755], ["Ga", 0.9026, 0.8291, 0.6601], ["O", 0.1677, 0.0516, 0.534], ["O", 0.7193, 0.7902, 0.8948], ["Ga", 0.3054, 0.9747, 0.5039], ["O", 0.8726, 0.5779, 0.9302], ["O", 0.0429, 0.9256, 0.7919], ["O", 0.697, 0.1002, 0.5906], ["Ga", 0.4772, 0.4113, 0.9082], ["O", 0.5348, 0.3566, 0.652], ["O", 0.1317, 0.5277, 0.5773], ["O", 0.2285, 0.8417, 0.4794], ["Ga", 0.1303, 0.6836, 0.849], ["Ga", 0.002, 0.4043, 0.578], ["Ga", 0.9556, 0.5054, 0.8061], ["O", 0.7741, 0.3069, 0.5037], ["O", 0.0594, 0.6296, 0.8003], ["O", 0.3604, 0.9717, 0.8688], ["O", 0.2535, 0.7716, 0.8181], ["O", 0.9873, 0.8838, 0.7047], ["O", 0.5969, 0.8982, 0.8132], ["O", 0.0738, 0.2495, 0.6015], ["O", 0.6479, 0.622, 0.9683], ["Ga", 0.034, 0.9475, 0.535], ["Ga", 0.9153, 0.8968, 0.7561], ["Ga", 0.8064, 0.1253, 0.7044], ["O", 0.2602, 0.9428, 0.6439], ["O", 0.9901, 0.8928, 0.4808], ["Ga", 0.7098, 0.3966, 0.8621], ["O", 0.0944, 0.1679, 0.452], ["Ga", 0.6663, 0.8765, 0.762], ["O", 0.6181, 0.5134, 0.8915], ["Ga", 0.2124, 0.8526, 0.7699], ["Ga", 0.216, 0.3624, 0.7771], ["O", 0.6476, 0.5351, 0.7153], ["Ga", 0.5756, 0.0697, 0.629], ["O", 0.4126, 0.1217, 0.7104], ["O", 0.875, 0.4543, 0.8538], ["O", 0.3393, 0.3393, 0.4534], ["Ga", 0.4188, 0.282, 0.5066], ["O", 0.1186, 0.1623, 0.9739], ["O", 0.0508, 0.8008, 0.6334], ["O", 0.6426, 0.1018, 0.4493], ["O", 0.2515, 0.9436, 0.9494], ["O", 0.1944, 0.9747, 0.7243], ["Ga", 0.6212, 0.7934, 0.6575], ["O", 0.4609, 0.8989, 0.4704], ["Ga", 0.4161, 0.8587, 0.828], ["Ga", 0.7633, 0.6127, 0.5935], ["O", 0.6359, 0.6357, 0.6329], ["Ga", 0.5467, 0.5197, 0.6685], ["O", 0.2143, 0.4093, 0.9537], ["O", 0.7787, 0.9962, 0.7439], ["O", 0.0258, 0.2743, 0.9012], ["O", 0.8719, 0.666, 0.6824], ["O", 0.9841, 0.7781, 0.8674], ["O", 0.8852, 0.0949, 0.4777], ["O", 0.0491, 0.018, 0.8903], ["Ga", 0.7735, 0.6432, 0.7308], ["O", 0.6903, 0.596, 0.4612], ["O", 0.4373, 0.4945, 0.5834], ["O", 0.5175, 0.8991, 0.6286], ["O", 0.6474, 0.4036, 0.8077], ["O", 0.283, 0.7133, 0.5988], ["O", 0.7764, 0.2919, 0.7212], ["O", 0.1739, 0.184, 0.6789], ["Ga", 0.0269, 0.7236, 0.4927], ["Ga", 0.6807, 0.9379, 0.8652], ["Ga", 0.111, 0.8865, 0.9223], ["O", 0.3118, 0.2835, 0.5516], ["Ga", 0.8739, 0.7358, 0.9108], ["O", 0.2378, 0.4315, 0.7216], ["O", 0.5433, 0.2812, 0.5546], ["O", 0.4989, 0.4427, 0.4928], ["Ga", 0.5344, 0.5372, 0.5395], ["O", 0.2844, 0.379, 0.6316], ["O", 0.3402, 0.4176, 0.8072], ["Ga", 0.6819, 0.403, 0.7519], ["O", 0.543, 0.3034, 0.9474], ["O", 0.9206, 0.0171, 0.5705], ["Ga", 0.524, 0.8635, 0.5218], ["O", 0.7694, 0.2585, 0.8926], ["O", 0.8102, 0.0682, 0.9413], ["O", 0.7881, 0.7633, 0.5647], ["O", 0.6675, 0.9546, 0.5294], ["O", 0.5839, 0.0603, 0.8899], ["Ga", 0.4311, 0.1333, 0.8698], ["O", 0.2145, 0.745, 0.721], ["O", 0.9116, 0.4022, 0.4511], ["O", 0.8315, 0.0176, 0.8529], ["O", 0.4522, 0.1596, 0.8101], ["O", 0.0446, 0.3188, 0.5251], ["O", 0.106, 0.6355, 0.4508], ["Ga", 0.7681, 0.9376, 0.5789], ["O", 0.6159, 0.1148, 0.982], ["Ga", 0.9076, 0.14, 0.8994], ["O", 0.9108, 0.5386, 0.6084], ["O", 0.0449, 0.3753, 0.7799], ["O", 0.392, 0.5511, 0.9192], ["O", 0.8938, 0.6189, 0.5029], ["O", 0.3924, 0.9205, 0.5528], ["Ga", 0.9373, 0.3389, 0.7358], ["O", 0.2227, 0.19, 0.7685], ["Ga", 0.4839, 0.3322, 0.8082], ["O", 0.758, 0.8295, 0.4676], ["Ga", 0.426, 0.3167, 0.6009], ["Ga", 0.2962, 0.5434, 0.6144], ["O", 0.4715, 0.7589, 0.8708], ["O", 0.8973, 0.0814, 0.6578], ["O", 0.0665, 0.7819, 0.546], ["Ga", 0.1146, 0.1201, 0.7308], ["O", 0.9782, 0.8156, 0.9515], ["O", 0.5654, 0.7037, 0.5273], ["Ga", 0.2587, 0.5913, 0.7042], ["Ga", 0.1503, 0.859, 0.6816], ["Ga", 0.9446, 0.257, 0.4834], ["O", 0.8479, 0.4995, 0.7573], ["Ga", 0.7475, 0.9965, 0.4802], ["Ga", 0.182, 0.2553, 0.9276], ["O", 0.3941, 0.5945, 0.6679], ["O", 0.1529, 0.6275, 0.9775], ["Ga", 0.3601, 0.8615, 0.606], ["O", 0.7597, 0.8759, 0.6361], ["Ga", 0.1613, 0.216, 0.5521], ["Ga", 0.576, 0.6737, 0.9098], ["O", 0.1462, 0.5786, 0.6583], ["O", 0.3207, 0.2252, 0.9004], ["Ga", 0.1105, 0.6925, 0.5923]]}, "structure_after_r2scan": {"lattice_angstrom": [[10.9, 0.0, 0.0], [0.0, 10.9, 0.0], [0.0, 0.0, 31.858]], "sites_fractional": [["Ga", 0.0089, 0.0168, 0.4376], ["Ga", 0.2284, 0.2407, 0.4248], ["Ga", 0.0147, 0.5121, 0.4219], ["Ga", 0.2305, 0.7515, 0.4317], ["Ga", 0.4867, 0.0305, 0.4388], ["Ga", 0.7216, 0.2188, 0.4198], ["Ga", 0.4519, 0.4583, 0.4375], ["Ga", 0.7252, 0.7252, 0.4226], ["P", 0.1256, 0.3773, 0.3812], ["P", 0.3668, 0.12, 0.3857], ["P", 0.1188, 0.8828, 0.3871], ["P", 0.371, 0.622, 0.3938], ["P", 0.6095, 0.3751, 0.3899], ["P", 0.875, 0.1163, 0.3846], ["P", 0.6097, 0.8742, 0.3866], ["P", 0.8753, 0.6274, 0.3829], ["Ga", 0.9963, 0.2484, 0.3415], ["Ga", 0.247, 0.9947, 0.3419], ["Ga", 0.0011, 0.7554, 0.3419], ["Ga", 0.2546, 0.5046, 0.3427], ["Ga", 0.4949, 0.2461, 0.3427], ["Ga", 0.7424, 0.989, 0.3426], ["Ga", 0.4965, 0.7467, 0.3438], ["Ga", 0.7469, 0.4971, 0.3429], ["P", 0.125, 0.125, 0.2994], ["P", 0.375, 0.375, 0.2994], ["P", 0.125, 0.625, 0.2994], ["P", 0.375, 0.875, 0.2994], ["P", 0.625, 0.125, 0.2994], ["P", 0.875, 0.375, 0.2994], ["P", 0.625, 0.625, 0.2994], ["P", 0.875, 0.875, 0.2994], ["Ga", 0.0, 0.0, 0.2566], ["Ga", 0.25, 0.25, 0.2566], ["Ga", 0.0, 0.5, 0.2566], ["Ga", 0.25, 0.75, 0.2566], ["Ga", 0.5, 0.0, 0.2566], ["Ga", 0.75, 0.25, 0.2566], ["Ga", 0.5, 0.5, 0.2566], ["Ga", 0.75, 0.75, 0.2566], ["P", 0.125, 0.375, 0.2138], ["P", 0.375, 0.125, 0.2138], ["P", 0.125, 0.875, 0.2138], ["P", 0.375, 0.625, 0.2138], ["P", 0.625, 0.375, 0.2138], ["P", 0.875, 0.125, 0.2138], ["P", 0.625, 0.875, 0.2138], ["P", 0.875, 0.625, 0.2138], ["Ga", 0.0, 0.25, 0.1711], ["Ga", 0.25, 0.0, 0.1711], ["Ga", 0.0, 0.75, 0.1711], ["Ga", 0.25, 0.5, 0.1711], ["Ga", 0.5, 0.25, 0.1711], ["Ga", 0.75, 0.0, 0.1711], ["Ga", 0.5, 0.75, 0.1711], ["Ga", 0.75, 0.5, 0.1711], ["P", 0.125, 0.125, 0.1283], ["P", 0.375, 0.375, 0.1283], ["P", 0.125, 0.625, 0.1283], ["P", 0.375, 0.875, 0.1283], ["P", 0.625, 0.125, 0.1283], ["P", 0.875, 0.375, 0.1283], ["P", 0.625, 0.625, 0.1283], ["P", 0.875, 0.875, 0.1283], ["Ga", 0.0006, 0.9988, 0.0855], ["Ga", 0.2529, 0.247, 0.0864], ["Ga", 0.9944, 0.5048, 0.0869], ["Ga", 0.2568, 0.7484, 0.0835], ["Ga", 0.5019, 0.9982, 0.0819], ["Ga", 0.748, 0.2542, 0.0849], ["Ga", 0.5066, 0.4953, 0.0843], ["Ga", 0.7532, 0.7504, 0.0836], ["P", 0.1155, 0.3706, 0.0495], ["P", 0.3745, 0.1334, 0.0389], ["P", 0.1319, 0.8841, 0.0423], ["P", 0.381, 0.6147, 0.0401], ["P", 0.6458, 0.3906, 0.0402], ["P", 0.8791, 0.1297, 0.0435], ["P", 0.6363, 0.8742, 0.0381], ["P", 0.8831, 0.6279, 0.0397], ["Ga", 0.9903, 0.2682, 0.0011], ["Ga", 0.2219, 0.0369, 0.9974], ["Ga", 0.0331, 0.7348, 0.0013], ["Ga", 0.2253, 0.4926, 0.006], ["Ga", 0.5277, 0.2507, 0.0038], ["Ga", 0.7521, 0.0271, 0.9969], ["Ga", 0.5326, 0.7199, 0.9993], ["Ga", 0.787, 0.5216, 0.9825], ["O", 0.0993, 0.5388, 0.8868], ["Ga", 0.5314, 0.2319, 0.6981], ["Ga", 0.1711, 0.3435, 0.6727], ["O", 0.0013, 0.3807, 0.6842], ["Ga", 0.3625, 0.8446, 0.913], ["O", 0.6323, 0.7756, 0.7147], ["O", 0.7057, 0.5097, 0.5491], ["Ga", 0.2211, 0.5714, 0.9259], ["O", 0.3927, 0.1146, 0.486], ["Ga", 0.7406, 0.7039, 0.5115], ["O", 0.2098, 0.7524, 0.9031], ["O", 0.9011, 0.3823, 0.9685], ["O", 0.8486, 0.2935, 0.5866], ["Ga", 0.652, 0.1724, 0.928], ["Ga", 0.9594, 0.4425, 0.9082], ["O", 0.6412, 0.1104, 0.681], ["Ga", 0.3124, 0.0837, 0.6662], ["O", 0.8053, 0.7584, 0.7701], ["O", 0.5253, 0.3171, 0.7462], ["Ga", 0.3656, 0.0879, 0.7681], ["O", 0.4254, 0.1392, 0.6256], ["O", 0.9602, 0.158, 0.7387], ["Ga", 0.9801, 0.5374, 0.6631], ["Ga", 0.7097, 0.257, 0.5563], ["O", 0.5114, 0.3014, 0.8677], ["Ga", 0.9736, 0.9365, 0.846], ["O", 0.4815, 0.7867, 0.9493], ["Ga", 0.9225, 0.1544, 0.6106], ["Ga", 0.7949, 0.4734, 0.488], ["O", 0.3694, 0.9207, 0.7768], ["Ga", 0.9042, 0.8132, 0.6601], ["O", 0.1694, 0.0472, 0.5356], ["O", 0.716, 0.7922, 0.8966], ["Ga", 0.3078, 0.9714, 0.5044], ["O", 0.8706, 0.5804, 0.9319], ["O", 0.0406, 0.9181, 0.7928], ["O", 0.702, 0.0951, 0.5925], ["Ga", 0.4763, 0.4135, 0.9096], ["O", 0.5362, 0.3472, 0.653], ["O", 0.1337, 0.5215, 0.5786], ["O", 0.229, 0.8396, 0.4806], ["Ga", 0.1244, 0.6818, 0.8501], ["Ga", 0.0018, 0.3985, 0.5779], ["Ga", 0.9518, 0.5013, 0.8066], ["O", 0.7734, 0.3046, 0.5025], ["O", 0.0515, 0.6284, 0.8017], ["O", 0.3594, 0.9655, 0.8694], ["O", 0.2509, 0.7642, 0.8193], ["O", 0.9864, 0.8711, 0.7049], ["O", 0.5962, 0.8916, 0.814], ["O", 0.0729, 0.2463, 0.6029], ["O", 0.6451, 0.6225, 0.9692], ["Ga", 0.0344, 0.9454, 0.5343], ["Ga", 0.9159, 0.8854, 0.7563], ["Ga", 0.8064, 0.1171, 0.7057], ["O", 0.2634, 0.9318, 0.6457], ["O", 0.9892, 0.8892, 0.4808], ["Ga", 0.7078, 0.3965, 0.8628], ["O", 0.0936, 0.1661, 0.453], ["Ga", 0.6666, 0.8691, 0.7628], ["O", 0.6156, 0.5126, 0.8923], ["Ga", 0.2125, 0.8429, 0.7704], ["Ga", 0.213, 0.3538, 0.7773], ["O", 0.6433, 0.5265, 0.7163], ["Ga", 0.5787, 0.0624, 0.6297], ["O", 0.4119, 0.1124, 0.7119], ["O", 0.8713, 0.4549, 0.855], ["O", 0.3361, 0.3381, 0.4552], ["Ga", 0.4172, 0.2772, 0.507], ["O", 0.1151, 0.1626, 0.9755], ["O", 0.0535, 0.785, 0.6347], ["O", 0.6428, 0.0992, 0.4521], ["O", 0.2464, 0.9408, 0.9501], ["O", 0.1913, 0.9642, 0.7255], ["Ga", 0.6231, 0.7858, 0.658], ["O", 0.4626, 0.8946, 0.4718], ["Ga", 0.4144, 0.8514, 0.829], ["Ga", 0.7639, 0.604, 0.5938], ["O", 0.639, 0.6275, 0.6343], ["Ga", 0.5472, 0.5109, 0.6682], ["O", 0.2073, 0.4081, 0.9543], ["O", 0.7803, 0.9878, 0.7453], ["O", 0.0197, 0.2747, 0.9028], ["O", 0.8719, 0.6535, 0.6834], ["O", 0.9824, 0.7806, 0.8696], ["O", 0.8873, 0.0915, 0.4815], ["O", 0.0437, 0.0191, 0.8909], ["Ga", 0.7701, 0.6345, 0.731], ["O", 0.6923, 0.5938, 0.4628], ["O", 0.4405, 0.4876, 0.585], ["O", 0.519, 0.8916, 0.6297], ["O", 0.6431, 0.3965, 0.8089], ["O", 0.2844, 0.7059, 0.5997], ["O", 0.7749, 0.2822, 0.7238], ["O", 0.1765, 0.1753, 0.6799], ["Ga", 0.0251, 0.7208, 0.4925], ["Ga", 0.6773, 0.938, 0.8656], ["Ga", 0.1059, 0.8863, 0.9225], ["O", 0.3126, 0.2771, 0.5529], ["Ga", 0.8707, 0.738, 0.9125], ["O", 0.2363, 0.4203, 0.7223], ["O", 0.544, 0.2722, 0.5555], ["O", 0.4982, 0.4379, 0.4941], ["Ga", 0.5353, 0.5321, 0.5402], ["O", 0.2869, 0.3702, 0.6324], ["O", 0.3359, 0.4112, 0.8076], ["Ga", 0.6787, 0.3947, 0.753], ["O", 0.5409, 0.3041, 0.9485], ["O", 0.9248, 0.0084, 0.5728], ["Ga", 0.526, 0.859, 0.5227], ["O", 0.7636, 0.2582, 0.8932], ["O", 0.807, 0.0707, 0.9422], ["O", 0.788, 0.7562, 0.5667], ["O", 0.6697, 0.9492, 0.5314], ["O", 0.5801, 0.0581, 0.8911], ["Ga", 0.4256, 0.1289, 0.8713], ["O", 0.2159, 0.7339, 0.722], ["O", 0.918, 0.4018, 0.4527], ["O", 0.8273, 0.0173, 0.8535], ["O", 0.4492, 0.1532, 0.8116], ["O", 0.0452, 0.3137, 0.5262], ["O", 0.1074, 0.6334, 0.4518], ["Ga", 0.7711, 0.9314, 0.5803], ["O", 0.6138, 0.1152, 0.9837], ["Ga", 0.9029, 0.1411, 0.8998], ["O", 0.9108, 0.5285, 0.6091], ["O", 0.0419, 0.37, 0.7816], ["O", 0.3875, 0.5493, 0.9217], ["O", 0.8946, 0.6147, 0.5052], ["O", 0.3935, 0.9151, 0.5538], ["Ga", 0.9359, 0.3306, 0.737], ["O", 0.2198, 0.181, 0.7697], ["Ga", 0.4798, 0.3258, 0.8094], ["O", 0.7569, 0.8268, 0.4694], ["Ga", 0.4274, 0.3083, 0.6012], ["Ga", 0.2963, 0.5348, 0.6145], ["O", 0.4673, 0.7516, 0.8719], ["O", 0.8999, 0.0817, 0.6595], ["O", 0.0653, 0.7789, 0.546], ["Ga", 0.114, 0.1114, 0.731], ["O", 0.974, 0.8183, 0.9532], ["O", 0.5668, 0.699, 0.5297], ["Ga", 0.2601, 0.5799, 0.7047], ["Ga", 0.1512, 0.848, 0.6825], ["Ga", 0.9502, 0.2536, 0.4826], ["O", 0.8431, 0.4922, 0.7588], ["Ga", 0.7489, 0.9938, 0.4817], ["Ga", 0.1761, 0.2537, 0.9286], ["O", 0.3948, 0.5853, 0.6686], ["O", 0.1509, 0.6276, 0.979], ["Ga", 0.3621, 0.8541, 0.6064], ["O", 0.7625, 0.8694, 0.6379], ["Ga", 0.1614, 0.2111, 0.5533], ["Ga", 0.5755, 0.6746, 0.9109], ["O", 0.1479, 0.5629, 0.6597], ["O", 0.313, 0.2088, 0.9037], ["Ga", 0.1135, 0.6875, 0.5906]]}, "definitions": "The barrier for holes is the channel's valence edge less the insulator's, and that for electrons is the insulator's conduction edge less the channel's. By our own rule, the glass's valence edge passes over one filled level for every 20 anions, which in oxides usually puts it 0.2 to 0.7 eV under the highest, and with nitrogen can put it further. Its conduction edge passes over up to as many empty levels that are spread over fewer than ten atoms.", "run_times": ["r²SCAN and HSE06 on the channel's crystal in our DFT code (8 atoms): 15 s on 16 vCPUs (AMD EPYC).", "melt, quench and vibrations of the glass with PET-MAD, 6 runs (125 atoms): 2,142 to 2,286 s each on 4 vCPUs (AMD EPYC).", "r²SCAN relaxation of the glass in our DFT code, 6 runs (125 atoms): 135 to 645 s each on 16 vCPUs (AMD EPYC, Intel Xeon).", "levels of the glass in our DFT code, once with HSE06 and twice with dielectric-dependent PBE0, 6 runs (125 atoms): 434 to 827 s each on 16 vCPUs (AMD EPYC).", "melt and quench of the insulator on the channel with PET-MAD, 10 runs (245 atoms): 880 to 1,503 s each on 16 vCPUs (AMD EPYC, Intel Xeon).", "r²SCAN relaxation of the stack in our DFT code, 10 runs (245 atoms): 191 to 496 s each on 16 vCPUs (AMD EPYC, Intel Xeon)."]}